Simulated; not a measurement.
{"material": "MoIr on GaN(10-10)", "family": "contacts to nitride semiconductors", "design": {"semiconductor": "GaN", "face": "(10-10)", "contact": "MoIr"}, "name": "MoIr on GaN(10-10)", "semiconductor": "GaN", "semiconductor_face": "(10-10)", "contact": "MoIr", "contact_structure": "relaxed from COD 1523679", "contact_space_group": "Pmma", "spin": "none, so any magnetic order is left out", "terminating_element": null, "segregated_element": null, "method": "Periodic cells of alternating semiconductor and contact, each with two interfaces and its own orientation of the contact, which takes the strain. The learned potential PET-MAD chose each cell's endings and arrangement. Our DFT code then relaxed all but the semiconductor's middle in r²SCAN (PAW, 480 eV). A barrier joins r²SCAN's Fermi level to the bulk's HSE06 band edges through the electrostatic potential in that middle, with spin–orbit coupling in the valence edge. It and the interface energy are means of the cell's two interfaces. The interface energy is against the bulk semiconductor and the strained contact, whose strain energy is the learned potential's, at the chemical potentials given, which are in the middle of any range that is left free, and against the pure element for any added atoms. That with no reservoir has each cell at the potentials that favour it least, of those that the two crystals allow. A relaxation has settled once its forces are under 0.12 eV/Å and the next step promises under 0.03 eV, or once they are under 0.35 eV/Å and two steps have gained under 0.03 eV.", "check_against_measurements": {"summary": "This method failed its comparison with measurements on such contacts. Against published electron barriers of 13 contacts on GaN and AlN, it was 1.16 eV off (root mean square), though studies of n-type and p-type layers differ by more than that among themselves. Within one study, the difference between two contacts was 1.00 eV off, which is worse than the 0.42 eV of predicting none. AlGaN₂, BN, most compounds and interface energies are unchecked. That comparison came before the search was made to favour stoichiometric faces, and a rerun of most of its cases was still worse than predicting none. The calculated gaps of GaN and AlN are 3.15 and 5.61 eV, against a measured 3.43 (Liu et al., MRS Proceedings) and 6.02 (Physical Review B 82, 075208, 2010). So these values are this method's, and aren't known to be a real contact's.", "properties": {}}, "notes": ["every interface is clean and at 0 K; the search lets the outer 3 to 4 Å of each crystal mix, which for a reactive metal can take up most or all of the contact, as that may be only 11 Å thick", "the search is short and can miss the lowest arrangement, and the barriers have no image lowering or band bending", "the k-mesh is shifted to leave out the zone's centre, so states at a band's very edge aren't sampled; a negative barrier means that the Fermi level lies in the band, and its size is rough", "VASP supplied the band edges' small steps from the k-mesh to the true extrema, and the spin–orbit shift", "in choosing the cells, any more or less N than a stoichiometric face has was priced at whichever end of the semiconductor's range of chemical potentials favours it least"], "electron_barrier_eV": 1.04, "hole_barrier_eV": 2.11, "hse06_band_gap_eV": 3.15, "interface_energy_J_per_m2": 2.4, "interface_energy_with_no_reservoir_J_per_m2": 2.51, "values_are": "means over the cells", "cells_without_a_result": 0, "barrier_standard_error_eV": 0.19, "barrier_standard_error_is": "from the 0.27 eV by which such a contact's cells usually scatter", "chemical_potentials_against_the_elements_eV": {"Ga": -0.65, "N": -0.65, "Mo": -0.34, "Ir": -0.34}, "cells": [{"contact_face": "(001)", "contact_strains_percent": [4.3, -2.7], "area_angstrom2": 49.7, "formula": "Ga54Ir24Mo20N54", "electron_barrier_eV": 0.97, "hole_barrier_eV": 2.19, "interface_energy_J_per_m2": 2.24, "k_mesh": [6, 4, 1], "largest_force_eV_per_angstrom": 0.171, "relaxation_settled": true, "thickest_mixed_layer_angstrom": 0.0, "contact_atoms": 44, "contact_atoms_over_3.6_angstrom_from_the_semiconductors": 24, "structure_from_the_learned_potential": {"lattice_angstrom": [[0.0, 5.194, 0.0], [-9.565, 0.0, 0.0], [-0.389, -1.939, 38.708]], "species": ["Mo", "Mo", "Mo", "Mo", "Ir", "Ir", "Ir", "Ir", "Ir", "Ir", "Ir", "Ir", "Mo", "Mo", "Ga", "Ga", "N", "N", "Ga", "N", "N", "Ga", "N", "Ga", "Ga", "N", "N", "Ga", "N", "N", "Ga", "Ga", "Ga", "N", "Ga", "N", "N", "Ga", "N", "N", "N", "Ga", "Ga", "Ga", "Ga", "N", "Ga", "N", "Ga", "N", "Ga", "N", "Ga", "N", "Ga", "N", "Ga", "N", "Ga", "N", "Ga", "N", "Ga", "N", "Ga", "N", "Ga", "N", "Ga", "N", "Ga", "N", "Ga", "N", "Ga", "N", "Ga", "N", "Ga", "N", "Ga", "N", "Ga", "N", "Ga", "N", "Ga", "N", "Ga", "N", "Ga", "N", "Ga", "Ga", "Ga", "N", "N", "N", "N", "Ga", "N", "Ga", "N", "Ga", "Ga", "N", "Ga", "N", "Ga", "N", "N", "Ga", "Ga", "N", "Ga", "N", "N", "Ga", "N", "N", "Ga", "Ga", "Mo", "Mo", "Ir", "Ir", "Ir", "Ir", "Ir", "Ir", "Ir", "Ir", "Mo", "Mo", "Mo", "Mo", "Mo", "Mo", "Mo", "Mo", "Ir", "Ir", "Ir", "Ir", "Ir", "Ir", "Ir", "Ir", "Mo", "Mo", "Mo", "Mo"], "cartesian_positions_angstrom": [[-7.94, 2.952, -16.132], [-0.806, 1.686, -16.138], [-5.542, 4.22, -16.099], [-3.164, 0.352, -16.075], [-0.822, 4.321, -15.436], [-5.525, 1.616, -15.379], [-3.164, 2.948, -15.396], [-7.956, 0.354, -15.34], [-9.256, 2.469, -13.844], [-1.985, 1.037, -13.752], [-6.736, 3.475, -13.738], [-4.287, 4.819, -13.725], [-6.537, 0.83, -13.038], [-9.252, 4.972, -13.029], [-1.723, 3.076, -12.216], [-4.702, 2.825, -12.162], [-1.383, 5.139, -12.092], [-4.89, 0.787, -11.996], [-8.013, 2.741, -11.724], [-7.978, 0.679, -11.709], [-4.783, 3.261, -10.211], [-4.782, 5.214, -10.172], [-1.601, 3.176, -10.182], [-1.585, 5.145, -10.131], [-7.961, 5.193, -9.919], [-7.978, 3.252, -9.928], [-3.183, 0.629, -9.265], [-3.194, 2.586, -9.267], [-6.325, 0.652, -9.154], [-0.041, 0.622, -9.155], [-6.312, 2.6, -9.167], [-0.067, 2.566, -9.156], [-3.189, 5.183, -7.388], [-3.193, 3.223, -7.411], [-6.351, 5.191, -7.315], [-6.358, 3.238, -7.341], [-0.021, 3.226, -7.337], [-0.022, 5.178, -7.309], [-7.97, 0.633, -6.441], [-1.618, 0.634, -6.438], [-4.757, 0.64, -6.437], [-7.97, 2.593, -6.437], [-1.617, 2.591, -6.432], [-4.763, 2.596, -6.432], [-4.776, 0.0, -4.592], [-4.779, 3.238, -4.603], [-1.6, -0.001, -4.591], [-1.6, 3.236, -4.604], [-7.97, -0.001, -4.59], [-7.971, 3.237, -4.605], [-6.377, 2.599, -3.682], [-6.377, 0.642, -3.682], [-3.188, 2.599, -3.682], [-3.188, 0.642, -3.682], [0.0, 2.599, -3.682], [0.0, 0.642, -3.682], [-3.188, 0.002, -1.841], [-3.188, 3.239, -1.841], [0.0, 0.002, -1.841], [0.0, 3.239, -1.841], [-6.377, 0.002, -1.841], [-6.377, 3.239, -1.841], [-4.783, 2.599, -0.92], [-4.783, 0.642, -0.92], [-1.594, 2.599, -0.92], [-1.594, 0.642, -0.92], [-7.971, 2.599, -0.92], [-7.971, 0.642, -0.92], [-1.594, 0.002, 0.92], [-1.594, 3.239, 0.92], [-7.971, 0.002, 0.92], [-7.971, 3.239, 0.92], [-4.783, 0.002, 0.92], [-4.783, 3.239, 0.92], [-3.188, 2.599, 1.841], [-3.188, 0.642, 1.841], [0.0, 2.599, 1.841], [0.0, 0.642, 1.841], [-6.377, 2.599, 1.841], [-6.377, 0.642, 1.841], [0.0, 0.002, 3.682], [0.0, 3.239, 3.682], [-6.377, 0.002, 3.682], [-6.377, 3.239, 3.682], [-3.188, 0.002, 3.682], [-3.188, 3.239, 3.682], [-1.588, 2.6, 4.592], [-1.59, 0.644, 4.602], [-7.977, 2.598, 4.591], [-7.977, 0.641, 4.603], [-4.782, 2.598, 4.59], [-4.783, 0.642, 4.604], [-7.994, 5.194, 6.432], [-1.574, 5.2, 6.432], [-4.781, 5.196, 6.437], [-1.568, 3.244, 6.437], [-7.994, 3.238, 6.437], [-4.781, 3.237, 6.441], [-6.397, 0.638, 7.336], [-6.398, 2.59, 7.309], [-3.168, 0.65, 7.34], [-3.161, 2.603, 7.315], [-0.004, 0.635, 7.41], [0.0, 2.595, 7.388], [-6.443, 5.177, 9.156], [-6.417, 3.232, 9.154], [-3.123, 5.21, 9.166], [-3.135, 3.262, 9.155], [-0.004, 5.195, 9.265], [-9.558, 3.239, 9.264], [-4.789, 0.671, 9.926], [-4.772, 2.613, 9.92], [-7.959, 2.564, 10.132], [-7.977, 0.594, 10.182], [-1.592, 2.632, 10.173], [-1.593, 0.678, 10.209], [-4.791, 3.298, 11.707], [-4.818, 0.165, 11.723], [-1.698, 3.396, 11.999], [-7.756, 2.557, 12.092], [-1.514, 0.241, 12.158], [-8.093, 0.494, 12.214], [-6.059, 2.386, 13.029], [-3.349, 3.44, 13.034], [-1.092, 2.235, 13.726], [-3.539, 0.894, 13.738], [-8.353, 3.652, 13.754], [-6.057, 5.08, 13.848], [-4.761, 2.96, 15.341], [-9.534, 0.364, 15.39], [-2.332, 4.223, 15.378], [-7.194, 1.739, 15.432], [-9.534, 2.964, 16.075], [-2.345, 1.634, 16.096], [-7.174, 4.298, 16.139], [-4.74, 0.365, 16.132], [-1.153, 4.928, 17.752], [-8.36, 1.01, 17.762], [-3.543, 3.616, 17.745], [-5.947, 2.31, 17.759], [-8.341, 3.612, 18.536], [-5.943, 4.91, 18.545], [-1.167, 2.321, 18.528], [-3.556, 1.02, 18.531], [-9.533, 0.366, 20.166], [-7.142, 1.669, 20.172], [-2.365, 4.26, 20.161], [-4.752, 2.966, 20.18], [-9.534, 2.96, 20.948], [-7.128, 4.267, 20.958], [-2.376, 1.66, 20.937], [-4.734, 0.38, 20.951]]}, "structure_relaxed_in_r2scan": {"lattice_angstrom": [[0.0, 5.194, 0.0], [-9.565, 0.0, 0.0], [-0.397, -1.951, 38.621]], "species": ["Mo", "Mo", "Mo", "Mo", "Ir", "Ir", "Ir", "Ir", "Ir", "Ir", "Ir", "Ir", "Mo", "Mo", "Ga", "Ga", "N", "N", "Ga", "N", "N", "Ga", "N", "Ga", "Ga", "N", "N", "Ga", "N", "N", "Ga", "Ga", "Ga", "N", "Ga", "N", "N", "Ga", "N", "N", "N", "Ga", "Ga", "Ga", "Ga", "N", "Ga", "N", "Ga", "N", "Ga", "N", "Ga", "N", "Ga", "N", "Ga", "N", "Ga", "N", "Ga", "N", "Ga", "N", "Ga", "N", "Ga", "N", "Ga", "N", "Ga", "N", "Ga", "N", "Ga", "N", "Ga", "N", "Ga", "N", "Ga", "N", "Ga", "N", "Ga", "N", "Ga", "N", "Ga", "N", "Ga", "N", "Ga", "Ga", "Ga", "N", "N", "N", "N", "Ga", "N", "Ga", "N", "Ga", "Ga", "N", "Ga", "N", "Ga", "N", "N", "Ga", "Ga", "N", "Ga", "N", "N", "Ga", "N", "N", "Ga", "Ga", "Mo", "Mo", "Ir", "Ir", "Ir", "Ir", "Ir", "Ir", "Ir", "Ir", "Mo", "Mo", "Mo", "Mo", "Mo", "Mo", "Mo", "Mo", "Ir", "Ir", "Ir", "Ir", "Ir", "Ir", "Ir", "Ir", "Mo", "Mo", "Mo", "Mo"], "cartesian_positions_angstrom": [[-7.954, 3.011, -16.099], [-0.857, 1.755, -16.098], [-5.574, 4.313, -16.046], [-3.181, 0.421, -16.068], [-0.863, 4.397, -15.428], [-5.561, 1.684, -15.366], [-3.203, 3.006, -15.454], [-8.018, 0.46, -15.307], [-9.303, 2.606, -13.826], [-2.064, 1.145, -13.72], [-6.747, 3.508, -13.713], [-4.219, 4.807, -13.696], [-6.447, 0.758, -13.043], [-9.336, 5.047, -12.98], [-1.77, 3.164, -12.217], [-4.669, 2.81, -12.162], [-1.457, 5.225, -12.07], [-4.855, 0.789, -11.96], [-8.015, 2.697, -11.751], [-7.975, 0.695, -11.737], [-4.784, 3.276, -10.185], [-4.78, 5.22, -10.16], [-1.603, 3.213, -10.155], [-1.59, 5.171, -10.113], [-7.96, 5.191, -9.952], [-7.974, 3.258, -9.949], [-3.185, 0.654, -9.239], [-3.195, 2.61, -9.261], [-6.336, 0.661, -9.156], [-0.03, 0.642, -9.156], [-6.319, 2.611, -9.181], [-0.059, 2.588, -9.172], [-3.19, 5.196, -7.386], [-3.193, 3.238, -7.388], [-6.356, 5.198, -7.328], [-6.361, 3.245, -7.337], [-0.018, 3.238, -7.333], [-0.018, 5.19, -7.324], [-7.97, 0.642, -6.436], [-1.614, 0.644, -6.433], [-4.764, 0.648, -6.432], [-7.971, 2.6, -6.443], [-1.614, 2.6, -6.437], [-4.768, 2.604, -6.436], [-4.778, 0.002, -4.597], [-4.779, 3.241, -4.595], [-1.599, 0.001, -4.598], [-1.598, 3.24, -4.595], [-7.971, 0.002, -4.597], [-7.971, 3.24, -4.598], [-6.377, 2.599, -3.682], [-6.377, 0.642, -3.682], [-3.188, 2.599, -3.682], [-3.188, 0.642, -3.682], [0.0, 2.599, -3.682], [0.0, 0.642, -3.682], [-3.188, 0.002, -1.841], [-3.188, 3.239, -1.841], [0.0, 0.002, -1.841], [0.0, 3.239, -1.841], [-6.377, 0.002, -1.841], [-6.377, 3.239, -1.841], [-4.783, 2.599, -0.92], [-4.783, 0.642, -0.92], [-1.594, 2.599, -0.92], [-1.594, 0.642, -0.92], [-7.971, 2.599, -0.92], [-7.971, 0.642, -0.92], [-1.594, 0.002, 0.92], [-1.594, 3.239, 0.92], [-7.971, 0.002, 0.92], [-7.971, 3.239, 0.92], [-4.783, 0.002, 0.92], [-4.783, 3.239, 0.92], [-3.188, 2.599, 1.841], [-3.188, 0.642, 1.841], [0.0, 2.599, 1.841], [0.0, 0.642, 1.841], [-6.377, 2.599, 1.841], [-6.377, 0.642, 1.841], [0.0, 0.002, 3.682], [0.0, 3.239, 3.682], [-6.377, 0.002, 3.682], [-6.377, 3.239, 3.682], [-3.188, 0.002, 3.682], [-3.188, 3.239, 3.682], [-1.589, 2.599, 4.597], [-1.591, 0.644, 4.594], [-7.976, 2.598, 4.597], [-7.975, 0.643, 4.595], [-4.782, 2.598, 4.597], [-4.782, 0.643, 4.598], [-7.991, 5.196, 6.436], [-1.58, 5.2, 6.435], [-4.783, 5.196, 6.442], [-1.575, 3.245, 6.432], [-7.991, 3.24, 6.433], [-4.782, 3.238, 6.436], [-6.395, 0.64, 7.332], [-6.395, 2.592, 7.324], [-3.173, 0.648, 7.337], [-3.168, 2.6, 7.328], [-0.004, 0.64, 7.388], [-0.002, 2.598, 7.386], [-6.437, 5.183, 9.171], [-6.407, 3.237, 9.156], [-3.131, 5.207, 9.181], [-3.148, 3.257, 9.156], [-0.006, 5.205, 9.261], [-9.562, 3.249, 9.239], [-4.787, 0.659, 9.948], [-4.772, 2.592, 9.952], [-7.967, 2.572, 10.114], [-7.98, 0.614, 10.156], [-1.592, 2.622, 10.158], [-1.595, 0.678, 10.185], [-4.786, 3.288, 11.738], [-4.832, 0.1, 11.75], [-1.665, 3.384, 11.96], [-7.833, 2.627, 12.07], [-1.474, 0.214, 12.163], [-8.149, 0.564, 12.221], [-6.15, 2.444, 12.981], [-3.259, 3.367, 13.033], [-1.033, 2.211, 13.696], [-3.555, 0.9, 13.714], [-8.443, 3.738, 13.725], [-6.115, 5.195, 13.824], [-4.825, 3.046, 15.302], [-9.581, 0.407, 15.455], [-2.37, 4.273, 15.372], [-7.239, 1.792, 15.421], [-9.552, 3.012, 16.073], [-2.381, 1.704, 16.039], [-7.229, 4.343, 16.097], [-4.767, 0.41, 16.101], [-1.178, 4.94, 17.752], [-8.387, 1.064, 17.769], [-3.57, 3.64, 17.702], [-5.988, 2.357, 17.708], [-8.383, 3.668, 18.489], [-5.979, 4.953, 18.476], [-1.196, 2.348, 18.47], [-3.593, 1.061, 18.451], [-9.569, 0.419, 20.159], [-7.167, 1.707, 20.156], [-2.404, 4.316, 20.135], [-4.782, 2.996, 20.146], [-9.564, 3.004, 20.916], [-7.145, 4.287, 20.914], [-2.403, 1.712, 20.855], [-4.764, 0.398, 20.863]]}}, {"contact_face": "(110)", "contact_strains_percent": [-0.5, -0.7], "area_angstrom2": 49.7, "formula": "Ga49Ir22Mo22N49", "electron_barrier_eV": 1.12, "hole_barrier_eV": 2.03, "interface_energy_J_per_m2": 2.55, "rough_electron_barriers_at_the_semiconductors_upper_and_lower_faces_from_the_field_in_its_middle_eV": [1.06, 1.18], "k_mesh": [6, 4, 1], "largest_force_eV_per_angstrom": 0.085, "relaxation_settled": true, "thickest_mixed_layer_angstrom": 0.5, "contact_atoms": 44, "contact_atoms_over_3.6_angstrom_from_the_semiconductors": 26, "structure_from_the_learned_potential": {"lattice_angstrom": [[0.0, 5.194, 0.0], [-9.565, 0.0, 0.0], [-0.293, 0.259, 36.492]], "species": ["Mo", "Mo", "Ir", "Ir", "Mo", "Ir", "Ir", "Ir", "Ir", "Mo", "Mo", "Mo", "Ga", "Ga", "Ga", "N", "N", "N", "N", "Ga", "N", "Ga", "Ga", "N", "N", "Ga", "Ga", "N", "N", "Ga", "N", "N", "N", "Ga", "Ga", "Ga", "Ga", "N", "Ga", "N", "Ga", "N", "Ga", "N", "Ga", "N", "Ga", "N", "Ga", "N", "Ga", "N", "Ga", "N", "Ga", "N", "Ga", "N", "Ga", "N", "Ga", "N", "Ga", "N", "Ga", "N", "Ga", "N", "Ga", "N", "Ga", "N", "Ga", "N", "Ga", "N", "Ga", "N", "Ga", "N", "Ga", "N", "Ga", "N", "Ga", "Ga", "Ga", "N", "N", "N", "N", "Ga", "N", "N", "Ga", "Ga", "Ga", "N", "Ga", "Ga", "N", "N", "N", "N", "N", "Ga", "Ga", "Ga", "Mo", "Ga", "Mo", "N", "Ir", "Ir", "Mo", "Mo", "Ir", "Ir", "Ir", "Mo", "Mo", "Ir", "Mo", "Mo", "Ir", "Ir", "Mo", "Mo", "Ir", "Ir", "Mo", "Mo", "Ir", "Ir", "Mo", "Mo", "Ir", "Ir", "Mo", "Mo", "Ir", "Ir"], "cartesian_positions_angstrom": [[-7.134, 4.756, -14.653], [-2.426, 4.83, -14.588], [-7.911, 2.155, -14.517], [-3.169, 2.242, -14.408], [-0.681, 1.301, -13.363], [-9.546, 3.975, -13.287], [-4.932, 4.257, -13.302], [-6.919, 0.804, -12.386], [-3.021, 0.661, -12.2], [-2.073, 3.385, -12.086], [-7.486, 3.352, -12.078], [-4.947, 2.269, -11.986], [-4.725, 5.147, -10.205], [-7.93, 0.149, -10.174], [-1.641, 0.14, -10.151], [-7.959, 3.309, -10.139], [-1.642, 3.288, -10.132], [-4.797, 3.139, -10.138], [-9.564, 0.695, -9.27], [-0.014, 2.651, -9.27], [-6.324, 0.616, -9.163], [-6.383, 2.561, -9.167], [-3.205, 2.555, -9.159], [-3.202, 0.622, -9.09], [-0.004, 3.248, -7.416], [-9.565, 5.207, -7.388], [-6.364, 5.178, -7.331], [-6.376, 3.224, -7.359], [-3.197, 3.224, -7.346], [-3.19, 5.172, -7.288], [-7.978, 0.641, -6.46], [-1.575, 0.642, -6.44], [-4.787, 0.629, -6.406], [-7.985, 2.6, -6.449], [-1.584, 2.598, -6.443], [-4.787, 2.579, -6.417], [-4.784, -0.006, -4.573], [-4.784, 3.236, -4.597], [-1.588, 0.002, -4.591], [-1.592, 3.238, -4.611], [-7.974, 0.004, -4.602], [-7.975, 3.238, -4.616], [-6.377, 2.599, -3.682], [-6.377, 0.642, -3.682], [-3.188, 2.599, -3.682], [-3.188, 0.642, -3.682], [0.0, 2.599, -3.682], [0.0, 0.642, -3.682], [-3.188, 0.002, -1.841], [-3.188, 3.239, -1.841], [0.0, 0.002, -1.841], [0.0, 3.239, -1.841], [-6.377, 0.002, -1.841], [-6.377, 3.239, -1.841], [-4.783, 2.599, -0.92], [-4.783, 0.642, -0.92], [-1.594, 2.599, -0.92], [-1.594, 0.642, -0.92], [-7.971, 2.599, -0.92], [-7.971, 0.642, -0.92], [-1.594, 0.002, 0.92], [-1.594, 3.239, 0.92], [-7.971, 0.002, 0.92], [-7.971, 3.239, 0.92], [-4.783, 0.002, 0.92], [-4.783, 3.239, 0.92], [-3.188, 2.599, 1.841], [-3.188, 0.642, 1.841], [0.0, 2.599, 1.841], [0.0, 0.642, 1.841], [-6.377, 2.599, 1.841], [-6.377, 0.642, 1.841], [0.0, 0.002, 3.682], [0.0, 3.239, 3.682], [-6.377, 0.002, 3.682], [-6.377, 3.239, 3.682], [-3.188, 0.002, 3.682], [-3.188, 3.239, 3.682], [-1.586, 2.597, 4.581], [-1.589, 0.644, 4.59], [-7.973, 2.604, 4.616], [-7.974, 0.641, 4.62], [-4.788, 2.601, 4.587], [-4.787, 0.646, 4.597], [-1.569, 5.187, 6.403], [-4.796, 5.198, 6.419], [-7.979, 5.199, 6.454], [-1.569, 3.237, 6.419], [-4.802, 3.244, 6.432], [-7.98, 3.238, 6.486], [-3.173, 0.648, 7.282], [-3.18, 2.595, 7.279], [-6.382, 0.655, 7.375], [-0.009, 0.633, 7.4], [-6.373, 2.612, 7.388], [-0.017, 2.594, 7.404], [-3.122, 5.178, 9.066], [-3.155, 3.253, 9.07], [-6.374, 5.23, 9.198], [-0.041, 5.173, 9.225], [-6.365, 3.278, 9.261], [-0.061, 3.216, 9.276], [-4.718, 0.693, 9.986], [-7.99, 0.641, 10.148], [-1.633, 0.599, 10.172], [-4.696, 2.81, 10.159], [-7.981, 2.753, 10.247], [-1.717, 2.573, 10.254], [-4.167, 0.707, 11.839], [-1.673, 4.823, 11.926], [-7.914, 0.556, 12.101], [-6.048, 0.567, 12.368], [-3.433, 3.09, 12.41], [-8.338, 3.12, 12.659], [-5.883, 2.168, 13.696], [-1.069, 2.36, 13.698], [-5.133, 4.665, 13.839], [-0.233, 4.961, 13.836], [-3.437, 1.564, 14.79], [-2.67, 4.182, 14.884], [-7.47, 4.168, 14.973], [-8.198, 1.574, 14.93], [-5.832, 0.816, 16.056], [-1.077, 0.864, 16.082], [-5.097, 3.381, 16.107], [-0.334, 3.422, 16.071], [-2.703, 2.716, 17.194], [-7.472, 2.698, 17.261], [-3.438, 0.12, 17.247], [-8.228, 0.102, 17.268], [-5.84, 4.553, 18.476], [-1.074, 4.568, 18.438], [-5.097, 1.97, 18.452], [-0.327, 1.977, 18.452], [-2.697, 1.288, 19.632], [-7.467, 1.256, 19.609], [-3.43, 3.859, 19.618], [-8.234, 3.837, 19.604], [-5.812, 3.162, 20.822], [-1.063, 3.092, 20.868], [-5.082, 0.567, 20.775], [-0.308, 0.526, 20.803]]}, "structure_relaxed_in_r2scan": {"lattice_angstrom": [[0.0, 5.194, 0.0], [-9.565, 0.0, 0.0], [-0.25, 0.273, 36.441]], "species": ["Mo", "Mo", "Ir", "Ir", "Mo", "Ir", "Ir", "Ir", "Ir", "Mo", "Mo", "Mo", "Ga", "Ga", "Ga", "N", "N", "N", "N", "Ga", "N", "Ga", "Ga", "N", "N", "Ga", "Ga", "N", "N", "Ga", "N", "N", "N", "Ga", "Ga", "Ga", "Ga", "N", "Ga", "N", "Ga", "N", "Ga", "N", "Ga", "N", "Ga", "N", "Ga", "N", "Ga", "N", "Ga", "N", "Ga", "N", "Ga", "N", "Ga", "N", "Ga", "N", "Ga", "N", "Ga", "N", "Ga", "N", "Ga", "N", "Ga", "N", "Ga", "N", "Ga", "N", "Ga", "N", "Ga", "N", "Ga", "N", "Ga", "N", "Ga", "Ga", "Ga", "N", "N", "N", "N", "Ga", "N", "N", "Ga", "Ga", "Ga", "N", "Ga", "Ga", "N", "N", "N", "N", "N", "Ga", "Ga", "Ga", "Mo", "Ga", "Mo", "N", "Ir", "Ir", "Mo", "Mo", "Ir", "Ir", "Ir", "Mo", "Mo", "Ir", "Mo", "Mo", "Ir", "Ir", "Mo", "Mo", "Ir", "Ir", "Mo", "Mo", "Ir", "Ir", "Mo", "Mo", "Ir", "Ir", "Mo", "Mo", "Ir", "Ir"], "cartesian_positions_angstrom": [[-7.144, 4.744, -14.65], [-2.461, 4.789, -14.563], [-7.95, 2.173, -14.503], [-3.211, 2.239, -14.401], [-0.728, 1.251, -13.388], [-9.628, 3.922, -13.311], [-4.958, 4.275, -13.266], [-6.944, 0.841, -12.419], [-3.03, 0.669, -12.201], [-2.154, 3.394, -12.094], [-7.506, 3.391, -12.088], [-4.946, 2.24, -12.009], [-4.704, 5.16, -10.209], [-7.907, 0.166, -10.184], [-1.649, 0.129, -10.153], [-7.96, 3.335, -10.136], [-1.648, 3.304, -10.12], [-4.793, 3.158, -10.141], [-9.557, 0.706, -9.276], [-0.018, 2.661, -9.286], [-6.311, 0.636, -9.157], [-6.372, 2.582, -9.178], [-3.205, 2.566, -9.161], [-3.191, 0.639, -9.064], [-0.004, 3.258, -7.411], [-9.562, 5.218, -7.409], [-6.36, 5.192, -7.342], [-6.374, 3.237, -7.35], [-3.197, 3.235, -7.329], [-3.185, 5.184, -7.287], [-7.977, 0.647, -6.457], [-1.564, 0.647, -6.43], [-4.787, 0.637, -6.394], [-7.985, 2.605, -6.459], [-1.582, 2.602, -6.451], [-4.786, 2.585, -6.42], [-4.785, -0.004, -4.578], [-4.784, 3.239, -4.587], [-1.586, 0.002, -4.598], [-1.591, 3.24, -4.604], [-7.975, 0.006, -4.612], [-7.974, 3.24, -4.611], [-6.377, 2.599, -3.682], [-6.377, 0.642, -3.682], [-3.188, 2.599, -3.682], [-3.188, 0.642, -3.682], [0.0, 2.599, -3.682], [0.0, 0.642, -3.682], [-3.188, 0.002, -1.841], [-3.188, 3.239, -1.841], [0.0, 0.002, -1.841], [0.0, 3.239, -1.841], [-6.377, 0.002, -1.841], [-6.377, 3.239, -1.841], [-4.783, 2.599, -0.92], [-4.783, 0.642, -0.92], [-1.594, 2.599, -0.92], [-1.594, 0.642, -0.92], [-7.971, 2.599, -0.92], [-7.971, 0.642, -0.92], [-1.594, 0.002, 0.92], [-1.594, 3.239, 0.92], [-7.971, 0.002, 0.92], [-7.971, 3.239, 0.92], [-4.783, 0.002, 0.92], [-4.783, 3.239, 0.92], [-3.188, 2.599, 1.841], [-3.188, 0.642, 1.841], [0.0, 2.599, 1.841], [0.0, 0.642, 1.841], [-6.377, 2.599, 1.841], [-6.377, 0.642, 1.841], [0.0, 0.002, 3.682], [0.0, 3.239, 3.682], [-6.377, 0.002, 3.682], [-6.377, 3.239, 3.682], [-3.188, 0.002, 3.682], [-3.188, 3.239, 3.682], [-1.586, 2.597, 4.587], [-1.589, 0.645, 4.583], [-7.974, 2.604, 4.625], [-7.974, 0.643, 4.616], [-4.79, 2.6, 4.593], [-4.787, 0.646, 4.591], [-1.572, 5.189, 6.41], [-4.802, 5.2, 6.426], [-7.982, 5.203, 6.464], [-1.571, 3.241, 6.411], [-4.808, 3.247, 6.425], [-7.983, 3.243, 6.482], [-3.177, 0.655, 7.273], [-3.185, 2.601, 7.283], [-6.385, 0.659, 7.372], [-0.014, 0.642, 7.396], [-6.377, 2.617, 7.402], [-0.022, 2.604, 7.417], [-3.122, 5.181, 9.066], [-3.155, 3.26, 9.061], [-6.385, 5.235, 9.218], [-0.03, 5.19, 9.242], [-6.368, 3.285, 9.257], [-0.07, 3.234, 9.271], [-4.721, 0.711, 9.965], [-7.99, 0.682, 10.141], [-1.643, 0.61, 10.172], [-4.698, 2.81, 10.168], [-7.996, 2.732, 10.249], [-1.726, 2.579, 10.27], [-4.115, 0.701, 11.813], [-1.612, 4.773, 11.917], [-7.866, 0.556, 12.142], [-5.985, 0.499, 12.3], [-3.412, 3.074, 12.407], [-8.315, 3.132, 12.657], [-5.853, 2.145, 13.647], [-1.037, 2.327, 13.67], [-5.126, 4.7, 13.839], [-0.227, 4.991, 13.851], [-3.41, 1.564, 14.797], [-2.7, 4.184, 14.89], [-7.485, 4.154, 14.973], [-8.164, 1.568, 14.911], [-5.818, 0.815, 16.057], [-1.08, 0.817, 16.074], [-5.09, 3.371, 16.088], [-0.327, 3.379, 16.046], [-2.694, 2.708, 17.184], [-7.453, 2.701, 17.232], [-3.422, 0.102, 17.229], [-8.217, 0.095, 17.23], [-5.844, 4.531, 18.458], [-1.068, 4.554, 18.412], [-5.084, 1.968, 18.423], [-0.323, 1.965, 18.417], [-2.685, 1.274, 19.597], [-7.47, 1.279, 19.561], [-3.416, 3.837, 19.586], [-8.226, 3.856, 19.575], [-5.805, 3.077, 20.777], [-1.055, 3.102, 20.806], [-5.083, 0.501, 20.711], [-0.297, 0.531, 20.769]]}}], "notes_on_the_results": {"notes": ["the search could add or remove atoms at the chemical potentials given, as if from a reservoir, and the interface energy includes what that gained; had the two crystals been their only source, with pure elements left over, the same cells would give 2.51 J/m², or less if those elements reacted in turn"]}, "run_times": ["structure search with the learned potential PET-MAD, 7 runs (88 to 200 atoms): 599 to 1,284 s each on 16 vCPUs (AMD EPYC).", "r²SCAN relaxation in our DFT code, 2 runs (142 to 152 atoms): 357 to 581 s each on 16 vCPUs (AMD EPYC).", "r²SCAN single point in our DFT code (152 atoms): 776 s on 16 vCPUs (AMD EPYC).", "r²SCAN single point in our DFT code (142 atoms): 355 s on 16 vCPUs (Intel Xeon)."]}